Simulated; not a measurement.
{"capacitor": "A film of wurtzite Al₀.₆₇Sc₀.₃₃N (0001), 8 cation planes thick, at the polar bulk's lattice, between Mo(110) electrodes, with 1/3 F added for each outermost cation at the top face", "model": "It's a periodic stack at 0 K, which starts as one domain with abrupt, coherent interfaces, though the search may move their outermost anions. One slab of the electrode joins the film's top to the next image's bottom, which shorts the capacitor. The cell's area is 82.9 Å², each plane has 9 of the film's cations, and the electrodes are strained onto it. The alloy is one ordered arrangement, with the same composition in every layer, and its rarer cations in zigzag chains of neighbours across the film, so its gap can differ from a random alloy's. Unless a change is named, the film starts stoichiometric, in whole bilayers. Polarisation is counted from the flat, layered form's, so it points to the metal-polar face.", "method": "Plane-wave PAW DFT in VASP 6.6.1 at 520 eV, with 3 irreducible k-points, Gaussian smearing of 0.15 eV and no spin. For each face the learned potential PET-MAD proposed structures, from a basin-hopping search of the registry and the outermost atoms' places, at one orientation of the electrode. Where it found several low ones, they were ranked by three DFT steps each, in a film of 6 cation planes whose middle was held as in the bulk. The whole stack's atoms and its third cell vector were then relaxed in r²SCAN+rVV10, with PET-MAD proposing the steps. Every other method is a single point on that structure. A barrier is the distance from the Fermi level to the film's band edge, extrapolated to its outermost cations along the straight line of the electrostatic potential at its middle's atoms, whose slope is the field. In a polar (001) fluorite that line is fitted with a tail from each face, which falls to 31% a plane, so its field is the one that the middle would have without the faces' distortions. r²SCAN+rVV10's edges are those of a crystal that repeats the film's middle, on a Γ-centred mesh and without spin–orbit coupling. Each other method's edges are those, moved by its difference from r²SCAN+rVV10 in the bulk. r²SCAN+rVV10, PBEsol, LDA and RPBE, whose gaps are too small, are each self-consistent in the whole stack, as is TASK, whose gap is wider. The values with HSE06's edges keep r²SCAN+rVV10's potential and Fermi level in the stack. The polarisation is the Berry phase of the crystal that repeats the middle, and the displacement field adds the electrons' response to the film's field, by PBEsol's optical permittivity. A layer's offset is null where it lacks a fifth or more of the bulk's anions. A contact is a pair within 1.2 times the sum of its covalent radii, and isn't a bond where anions lie between two metals.", "known_errors": "These ideal interfaces miss our marks against measured ones, which are rough, oxidised and full of defects. Our 52 barriers with HSE06's edges are a mean of 0.6 eV (28%) off, counting three that we couldn't calculate as wholly wrong, and their changes between electrodes 0.47 eV (94%), with 71% of signs right. In GaN the Fermi level always came out too near the valence band, by up to 1.2 eV. In our own tests, HSE06 in the whole stack differed from its edges alone by a mean of 0.15 eV, and by up to 0.7 (25%). An electrode twice as thick moved two stacks' barriers by up to 0.07 eV (3%), and Quantum ESPRESSO matched VASP's PBEsol barriers to a mean of 0.01 eV (under 1%). The barriers' changes on switching also miss our mark. Eight are a mean of 0.7 eV (130%) from measured ones, which is worse than guessing no change. SrRuO₃'s screening length on BaTiO₃ is 2.1 and 3.4 times two measured ones. An electrode twice as thick moved two stacks' changes by 0.05 eV (14 and 10%). The four built-in voltages that we checked against measurements were a mean of 1.3 V (about 190%) off, and two had the wrong sign. These energies have no measured values to be checked against. Faces of nearly the same energy can have very different barriers, and the search can miss a lower one. Between HfO₂, Hf₀.₅Zr₀.₅O₂ and ZrO₂ on one electrode, beyond the usual shift between those films, 30% of the barriers differed by over 0.25 eV (14% of their mean), and the worst by 2.5 eV, which can reverse the change on switching. So such a difference may come from the face that was found, and not from the film or electrode.", "numerical_checks": {"polarised_upwards": "The relaxation took 7 DFT points, and left a largest force of 0.030 eV/Å. A single point with spin ended with no moment over 0.05 µB. A finer k-mesh moves PBEsol's barriers by up to 0.005 eV (0.2% of its gap), and the voltage across the film from 0.329 to 0.326 V (by 1%).", "polarised_downwards": "The relaxation took 6 DFT points, and left a largest force of 0.023 eV/Å. A single point with spin ended with no moment over 0.05 µB. A finer k-mesh moves PBEsol's barriers by up to 0.005 eV (0.2% of its gap), and the voltage across the film from -0.276 to -0.275 V (by 0%)."}, "doubts": ["Some of these results are doubtful; see the notes after them."], "the_film's_bulk": {"lattice": "stress-free", "atoms_in_its_cell": 12, "that_cell's_r²SCAN+rVV10_edges_A": [5.636, 5.657, 4.96], "angles_deg": [90.0, 90.0, 119.9], "gaps_eV": {"r²SCAN+rVV10": 3.28, "PBEsol": 2.8, "LDA": 2.75, "RPBE": 2.94, "TASK": 3.93, "HSE06": 4.2}, "the_polar_phase's_r²SCAN+rVV10_polarisation_across_the_film_uC_per_cm2": 106.3, "its_PBEsol_optical_permittivity": 5.7}, "the_electrodes": {"crystal": "bcc Mo", "face": "Mo(110)", "r²SCAN+rVV10_bulk_a_b_c_A": [3.14, 3.14, 3.14], "principal_strains_to_fit_the_film_percent": [3.6, -4.3], "atomic_planes": 5, "atoms_in_its_first_plane": {"Mo": 12}}, "on_switching": {"about": "Each polarity has its own lowest interfaces, so these include any change in their bonding or registry, which a real electrode may not follow. The effective screening length is ε₀ times the barrier's change over the displacement field's, and is negative where that bonding outweighs the imperfect screening.", "the_bottom_electrode": {"electron_barrier_with_the_polarisation_pointing_away_less_towards_it_eV": {"r²SCAN+rVV10": -0.38, "PBEsol": -0.35, "LDA": -0.33, "RPBE": -0.36, "TASK": -0.41, "the_methods_agree_in_sign": "yes", "PBEsol_on_a_finer_k-mesh": -0.34}, "r²SCAN+rVV10_effective_screening_length_A": -0.015}, "the_top_electrode": {"electron_barrier_with_the_polarisation_pointing_away_less_towards_it_eV": {"r²SCAN+rVV10": -0.29, "PBEsol": -0.26, "LDA": -0.23, "RPBE": -0.27, "TASK": -0.31, "the_methods_agree_in_sign": "yes", "PBEsol_on_a_finer_k-mesh": -0.27}, "r²SCAN+rVV10_effective_screening_length_A": -0.012}, "built-in_voltage_as_the_top's_electron_barrier_less_the_bottom's_interpolated_to_no_displacement_field_V": {"r²SCAN+rVV10": 0.03, "PBEsol": 0.03, "LDA": 0.02, "RPBE": 0.03, "TASK": 0.04, "the_methods_agree_in_sign": "too close to tell"}, "mean_of_the_two_electron_barriers_upwards_less_downwards_eV": {"r²SCAN+rVV10": -0.04, "PBEsol": -0.04, "LDA": -0.05, "RPBE": -0.04, "TASK": -0.05, "the_methods_agree_in_sign": "too close to tell"}, "energy_polarised_upwards_less_downwards_J_per_m2": {"r²SCAN+rVV10": -0.22, "PBEsol": -0.09, "LDA": -0.05, "RPBE": -0.29, "the_methods_agree_in_sign": "yes", "PBEsol_on_a_finer_k-mesh": -0.08}, "r²SCAN+rVV10_voltage_on_the_top_electrode_that_would_make_both_equally_stable_to_first_order_V": 0.1}, "what_the_change_does": {"about": "These are against the same capacitor with no change. The changed face was searched afresh, so they include any change in its reconstruction or registry, which can outweigh a small change's own effect. The F comes from F₂ at 0 K, with no zero-point energy or correction of the molecule's binding.", "without_the_change": "It stays polar, with 103% of the bulk's polarisation across its middle.", "polarised_upwards": {"outcome": "It stays polar, with 102% of the bulk's polarisation across its middle.", "shift_of_the_top's_electron_barrier_eV": {"r²SCAN+rVV10": -0.05, "PBEsol": -0.06, "LDA": -0.07, "RPBE": -0.05, "TASK": -0.05, "the_methods_agree_in_sign": "too close to tell"}, "energy_of_the_change_eV_for_each_atom_added": {"r²SCAN+rVV10": -4.02, "PBEsol": -3.52, "LDA": -3.91, "RPBE": -3.21, "the_methods_agree_in_sign": "yes", "PBEsol_on_a_finer_k-mesh": -3.52}}, "polarised_downwards": {"outcome": "It stays polar, with 101% of the bulk's polarisation across its middle.", "shift_of_the_top's_electron_barrier_eV": {"the_methods_agree_in_sign": "too close to tell"}, "energy_of_the_change_eV_for_each_atom_added": {"r²SCAN+rVV10": -3.64, "PBEsol": -3.36, "LDA": -3.83, "RPBE": -2.71, "the_methods_agree_in_sign": "yes", "PBEsol_on_a_finer_k-mesh": -3.38}}}, "polarised_upwards": {"outcome": "It stays polar, with 102% of the bulk's polarisation across its middle.", "between_the_outermost_cation_planes_A": 17.41, "barriers_at_the_bottom_and_top_eV": {"HSE06's edges on r²SCAN+rVV10's line-up": {"for_electrons": [1.35, 1.71], "for_holes": [2.89, 2.52]}, "r²SCAN+rVV10": {"for_electrons": [1.01, 1.37], "for_holes": [2.31, 1.95]}, "PBEsol": {"for_electrons": [0.78, 1.11], "for_holes": [2.06, 1.73]}, "LDA": {"for_electrons": [0.74, 1.05], "for_holes": [2.04, 1.74]}, "RPBE": {"for_electrons": [0.87, 1.22], "for_holes": [2.11, 1.76]}, "TASK": {"for_electrons": [1.34, 1.74], "for_holes": [2.63, 2.23]}, "PBEsol_on_a_finer_k-mesh": {"for_electrons": [0.78, 1.11], "for_holes": [2.05, 1.73]}}, "upward_field_in_the_film_MV_per_cm": {"r²SCAN+rVV10": 2.1, "PBEsol": 1.9, "LDA": 1.7, "RPBE": 2.0, "TASK": 2.3}, "r²SCAN+rVV10_in_the_middle": {"upward_polarisation_of_its_structure_at_no_field_uC_per_cm2": 108.3, "upward_displacement_field_uC_per_cm2": 109.3, "strain_across_the_film_percent": 0.4}, "r²SCAN+rVV10_cation_planes_from_the_bottom": {"height_A": [0.0, 2.48, 4.96, 7.45, 9.94, 12.43, 14.9, 17.41], "cations'_offset_above_their_layer's_anions_A": [0.54, 0.51, 0.51, 0.52, 0.52, 0.51, 0.5, 0.55], "that_offset_in_the_bulk_A": [0.5, 0.5, 0.5, 0.5, 0.5, 0.5, 0.5, 0.5], "states_at_the_Fermi_level_per_eV_and_cation": [0.04, 0.0043, 0.00056, 7.8e-05, 0.00013, 0.00067, 0.0058, 0.033], "cations'_mean_Bader_charge_e": [2.18, 2.23, 2.23, 2.22, 2.22, 2.22, 2.22, 2.07]}, "r²SCAN+rVV10_interfaces": {"bottom": {"outermost_cations_to_the_electrode's_first_plane_A": 2.55, "that_plane's_buckling_A": 0.29, "outermost_non-metals'_heights_beyond_those_cations_A": {"N": [0.19, 0.22, 0.31, 0.44, 0.64, 0.68, 0.69, 0.84, 0.87]}, "contacts_from_the_film_to_the_electrode": [{"pair": "N–Mo", "per_nm2": 19.3, "shortest_and_mean_A": [2.06, 2.33]}, {"pair": "Al–Mo", "per_nm2": 13.3, "shortest_and_mean_A": [2.66, 2.92]}, {"pair": "Sc–Mo", "per_nm2": 15.7, "shortest_and_mean_A": [2.75, 3.29]}], "Bader_charge_of_the_electrode's_nearer_half_e_per_nm2": 3.37, "outermost_non-metals'_mean_Bader_charges_e": {"N": -2.01}, "search": "PET-MAD relaxed 192 structures, and DFT tried 4. In J/m² over the chosen one they had 0.00, 0.31, 0.23, 0.30 in r²SCAN+rVV10, roughly, and 0.00, 0.25, 0.29, 0.30 on PET-MAD."}, "top": {"outermost_cations_to_the_electrode's_first_plane_A": 2.99, "that_plane's_buckling_A": 0.46, "outermost_non-metals'_heights_beyond_those_cations_A": {"F": [1.37, 1.39, 1.4], "N": [-0.76, -0.64, -0.62, -0.6, -0.52, -0.5, -0.49, -0.45, -0.35]}, "contacts_from_the_film_to_the_electrode": [{"pair": "F–Mo", "per_nm2": 7.2, "shortest_and_mean_A": [2.13, 2.22]}, {"pair": "Sc–Mo", "per_nm2": 12.1, "shortest_and_mean_A": [2.85, 3.54]}, {"pair": "Al–Mo", "per_nm2": 7.2, "shortest_and_mean_A": [2.92, 3.05]}], "Bader_charge_of_the_electrode's_nearer_half_e_per_nm2": -0.54, "outermost_non-metals'_mean_Bader_charges_e": {"F": -0.82, "N": -2.22}, "search": "PET-MAD relaxed 192 structures, and DFT tried 4. In J/m² over the chosen one they had 0.00, 0.08, 0.09, 0.05 in r²SCAN+rVV10, roughly, and 0.00, 0.05, 0.06, 0.07 on PET-MAD."}}, "r²SCAN+rVV10_structure": {"formula": "Sc24N72Al48F3Mo60", "cell_A": [[5.636, 0.0, 0.0], [-2.818, 14.715, 0.0], [-1.699, 2.129, 31.789]], "only_these_atoms_are_printed": "those from 0.7 Å inside the outermost cations' planes to 3.7 Å outside", "atoms_x_y_z_A": "Mo -0.53 10.35 -2.72; Mo 4.45 0.41 -2.66; Mo 1.85 7.62 -2.63; Mo 0.73 12.59 -2.59; Mo 3.89 5.19 -2.57; Mo 0.06 2.67 -2.54; Mo 1.68 0.13 -2.53; Mo 0.81 5.29 -2.50; Mo 2.71 2.80 -2.49; Mo -1.09 7.86 -2.49; Mo -2.29 12.56 -2.46; Mo 2.30 9.94 -2.43; N -0.91 11.64 -0.87; N 4.41 1.86 -0.84; N 1.89 12.93 -0.69; N 1.54 3.02 -0.68; N 1.71 6.65 -0.64; N -1.01 8.00 -0.44; N -0.92 4.94 -0.31; N 2.13 9.83 -0.22; N -0.83 14.68 -0.19; Sc 0.02 9.77 -0.09; Sc 5.56 0.07 -0.08; Sc 2.62 4.85 -0.03; Al 0.07 13.06 -0.01; Al 2.70 1.65 0.01; Al 2.93 11.49 0.02; Al 2.83 8.09 0.04; Al -0.17 3.26 0.05; Al -0.04 6.55 0.08; N 2.63 4.84 16.77; N -0.12 9.85 16.78; N 2.86 8.06 16.81; N 0.06 3.10 16.88; N 2.92 11.56 16.91; N 0.09 12.93 16.92; N 2.88 1.75 16.96; N 2.66 14.70 17.06; Al -0.92 8.17 17.06; Al 1.84 6.51 17.07; Sc 4.66 4.89 17.28; Al 1.85 3.25 17.48; Al -0.90 11.43 17.49; Sc 1.87 9.85 17.51; Al 1.88 13.04 17.58; Al 4.68 1.64 17.59; Sc -0.91 14.68 17.61; F -0.36 8.29 18.77; F 4.01 6.13 18.79; F 1.46 6.34 18.81; Mo 1.95 14.71 20.17; Mo 0.87 12.29 20.21; Mo 2.87 2.39 20.27; Mo 0.11 2.47 20.29; Mo -1.95 12.28 20.30; Mo 0.03 9.88 20.36; Mo -0.89 14.67 20.46; Mo 0.99 4.87 20.51; Mo 2.72 9.88 20.52; Mo 3.78 4.83 20.54; Mo -1.05 7.36 20.56; Mo 1.99 7.41 20.62"}}, "polarised_downwards": {"outcome": "It stays polar, with 101% of the bulk's polarisation across its middle.", "between_the_outermost_cation_planes_A": 17.47, "barriers_at_the_bottom_and_top_eV": {"HSE06's edges on r²SCAN+rVV10's line-up": {"for_electrons": [1.73, 1.43], "for_holes": [2.44, 2.74]}, "r²SCAN+rVV10": {"for_electrons": [1.39, 1.09], "for_holes": [1.86, 2.16]}, "PBEsol": {"for_electrons": [1.12, 0.85], "for_holes": [1.64, 1.92]}, "LDA": {"for_electrons": [1.07, 0.82], "for_holes": [1.64, 1.9]}, "RPBE": {"for_electrons": [1.23, 0.95], "for_holes": [1.68, 1.96]}, "TASK": {"for_electrons": [1.75, 1.43], "for_holes": [2.15, 2.46]}, "PBEsol_on_a_finer_k-mesh": {"for_electrons": [1.12, 0.84], "for_holes": [1.65, 1.92]}}, "upward_field_in_the_film_MV_per_cm": {"r²SCAN+rVV10": -1.7, "PBEsol": -1.6, "LDA": -1.5, "RPBE": -1.6, "TASK": -1.8}, "r²SCAN+rVV10_in_the_middle": {"upward_polarisation_of_its_structure_at_no_field_uC_per_cm2": -107.4, "upward_displacement_field_uC_per_cm2": -108.2, "strain_across_the_film_percent": 0.2}, "r²SCAN+rVV10_cation_planes_from_the_bottom": {"height_A": [0.0, 2.51, 4.99, 7.48, 9.97, 12.45, 14.92, 17.47], "cations'_offset_above_their_layer's_anions_A": [-0.54, -0.51, -0.51, -0.51, -0.51, -0.5, -0.53, -0.8], "that_offset_in_the_bulk_A": [-0.5, -0.5, -0.5, -0.5, -0.5, -0.5, -0.5, -0.5], "states_at_the_Fermi_level_per_eV_and_cation": [0.054, 0.011, 0.0013, 0.00026, 7.4e-05, 0.00044, 0.0025, 0.045], "cations'_mean_Bader_charge_e": [2.04, 2.22, 2.22, 2.22, 2.23, 2.23, 2.23, 2.21]}, "r²SCAN+rVV10_interfaces": {"bottom": {"outermost_cations_to_the_electrode's_first_plane_A": 2.58, "that_plane's_buckling_A": 0.42, "outermost_non-metals'_heights_beyond_those_cations_A": {"N": [-0.64, -0.6, -0.58, -0.58, -0.57, -0.57, -0.54, -0.43, -0.33]}, "contacts_from_the_film_to_the_electrode": [{"pair": "N–Mo", "per_nm2": 1.2, "shortest_and_mean_A": [2.65, 2.65]}, {"pair": "Al–Mo", "per_nm2": 19.3, "shortest_and_mean_A": [2.74, 2.99]}, {"pair": "Sc–Mo", "per_nm2": 15.7, "shortest_and_mean_A": [2.77, 3.43]}], "Bader_charge_of_the_electrode's_nearer_half_e_per_nm2": -3.22, "outermost_non-metals'_mean_Bader_charges_e": {"N": -2.21}, "search": "PET-MAD relaxed 192 structures, and DFT tried 4. In J/m² over the chosen one they had 0.00, 0.04, 0.25, 0.27 in r²SCAN+rVV10, roughly, and 0.00, 0.20, 0.25, 0.26 on PET-MAD."}, "top": {"outermost_cations_to_the_electrode's_first_plane_A": 2.62, "that_plane's_buckling_A": 0.19, "outermost_non-metals'_heights_beyond_those_cations_A": {"F": [-0.63, -0.37, -0.3], "N": [0.47, 0.52, 0.54, 0.6, 0.8, 0.86, 0.99, 1.03, 1.35]}, "contacts_from_the_film_to_the_electrode": [{"pair": "N–Mo", "per_nm2": 22.9, "shortest_and_mean_A": [2.06, 2.25]}, {"pair": "Al–Mo", "per_nm2": 12.1, "shortest_and_mean_A": [2.67, 2.96]}, {"pair": "Sc–Mo", "per_nm2": 14.5, "shortest_and_mean_A": [2.86, 3.25]}], "this_face_has_reacted": "The electrode took 1 of the film's N in each cell, against 9 of its cations in a plane.", "Bader_charge_of_the_electrode's_nearer_half_e_per_nm2": 4.81, "outermost_non-metals'_mean_Bader_charges_e": {"F": -0.89, "N": -1.89}, "search": "PET-MAD relaxed 192 structures, and DFT tried 4. In J/m² over the chosen one they had 0.00, 0.00, 0.06, 0.04 in r²SCAN+rVV10, roughly, and 0.00, 0.05, 0.10, 0.11 on PET-MAD."}}, "r²SCAN+rVV10_structure": {"formula": "Sc24N72Al48F3Mo60", "cell_A": [[5.636, 0.0, 0.0], [-2.818, 14.715, 0.0], [0.563, 3.69, 31.517]], "only_these_atoms_are_printed": "those from 0.7 Å inside the outermost cations' planes to 3.7 Å outside", "atoms_x_y_z_A": "Mo -1.86 9.83 -2.75; Mo 2.88 0.00 -2.71; Mo 0.98 2.49 -2.67; Mo 1.96 4.87 -2.64; Mo 4.70 4.83 -2.63; Mo 3.79 2.41 -2.63; Mo -0.83 12.25 -2.59; Mo 2.00 12.21 -2.56; Mo 2.81 7.43 -2.55; Mo -0.02 7.26 -2.54; Mo 0.89 9.80 -2.41; Mo 0.11 0.03 -2.32; Al -1.91 13.05 -0.08; Al 0.98 1.71 -0.04; Al 0.96 11.48 -0.03; Al 3.83 6.51 -0.03; Al 1.03 8.13 -0.02; Sc -1.87 9.85 0.02; Al 3.80 3.31 0.02; Sc 0.85 14.71 0.06; Sc 0.94 4.90 0.09; N 0.15 0.03 0.33; N 0.24 9.80 0.43; N 2.82 8.01 0.54; N -0.13 12.90 0.57; N 3.01 4.92 0.57; N -0.03 6.69 0.58; N 2.76 1.82 0.58; N 2.73 11.63 0.60; N -0.05 3.14 0.64; F -1.81 10.38 16.85; F 1.76 13.42 17.11; Al 2.59 11.70 17.17; F 4.56 1.03 17.17; Sc 2.81 4.92 17.44; Sc -0.03 9.56 17.45; Al -0.05 3.24 17.48; Al 0.05 6.47 17.49; Al -0.03 12.75 17.52; Al 2.92 1.74 17.52; Al 2.88 7.99 17.57; Sc -2.22 14.63 17.63; N 0.98 11.20 17.95; N 3.94 6.53 17.99; N 3.81 3.30 18.02; N 0.81 4.86 18.07; N -1.79 12.48 18.27; N 1.12 7.86 18.33; N 1.06 1.99 18.46; N -0.12 14.50 18.51; N 3.79 9.18 18.82; Mo 1.39 6.14 20.02; Mo 3.47 11.01 20.02; Mo 0.80 3.67 20.06; Mo 3.55 3.66 20.08; Mo -1.30 13.49 20.08; Mo 0.76 11.08 20.08; Mo 4.18 6.09 20.08; Mo 2.41 1.24 20.09; Mo -0.29 8.60 20.13; Mo 5.34 1.27 20.16; Mo 1.44 13.67 20.16; Mo 2.39 8.57 20.20"}}, "notes_on_the_results": {"doubts": ["With the film polarised downwards, the top face reacted in the search and isn't abrupt, as the electrode took 1 of the film's N in each cell, against 9 of its cations in a plane."]}, "run_times": ["r²SCAN+rVV10 relaxation of the film's bulk crystal in VASP (12 atoms): 1,844 s on 32 vCPUs (AMD EPYC).", "r²SCAN+rVV10, PBEsol, LDA, RPBE, TASK band edges of the film's bulk crystal in VASP (12 atoms): 82 s on 32 vCPUs (Intel Xeon).", "HSE06 band edges of the film's bulk crystal in VASP (12 atoms): 927 s on 32 vCPUs (AMD EPYC).", "r²SCAN+rVV10 Berry phases and PBEsol optical permittivity of the film's bulk crystal in VASP (12 atoms): 672 s on 32 vCPUs (AMD EPYC).", "r²SCAN+rVV10 relaxation of an electrode's bulk crystal in VASP (2 atoms): 164 s on 16 vCPUs (AMD EPYC).", "r²SCAN+rVV10 relaxation and single points of a molecule in VASP (2 atoms): 257 s on 16 vCPUs (AMD EPYC).", "search for an interface's structure with the learned potential PET-MAD, 4 runs (132 to 135 atoms): 606 to 924 s each on 32 vCPUs (AMD EPYC, Intel Xeon).", "first relaxation of a capacitor with the learned potential PET-MAD, 18 runs (168 to 207 atoms): 15 to 62 s each on 8 vCPUs (AMD EPYC, Intel Xeon).", "r²SCAN+rVV10 relaxation of a capacitor in VASP, with steps from PET-MAD, 20 runs (168 to 207 atoms): 2,184 to 7,958 s each on 32 vCPUs (AMD EPYC, Intel Xeon).", "r²SCAN+rVV10 single point of a capacitor in VASP, with Bader charges by critic2, 3 runs (204 to 207 atoms): 1,691 to 3,520 s each on 32 vCPUs (AMD EPYC, Intel Xeon).", "PBEsol, LDA, RPBE single points of a capacitor in VASP, 3 runs (204 to 207 atoms): 2,003 to 2,509 s each on 32 vCPUs (AMD EPYC, Intel Xeon).", "PBEsol single point of a capacitor in VASP, 3 runs (204 to 207 atoms): 1,101 to 2,827 s each on 32 vCPUs (AMD EPYC, Intel Xeon).", "r²SCAN+rVV10 single point of a capacitor with spin in VASP, 3 runs (204 to 207 atoms): 2,960 to 6,280 s each on 32 vCPUs (AMD EPYC, Intel Xeon).", "TASK single point of a capacitor in VASP, 3 runs (204 to 207 atoms): 2,450 to 3,376 s each on 32 vCPUs (AMD EPYC).", "r²SCAN+rVV10 band edges and Berry phase of a crystal that repeats the film's middle in VASP, 3 runs (12 atoms): 75 to 150 s each on 32 vCPUs (AMD EPYC, Intel Xeon)."]}